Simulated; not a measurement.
{"formula": "Ag(AsF6)F", "space_group": "Imma", "property": "lattice thermal conductivity", "of": {"temperature_K": 600}, "method": {"name": "the phonons' Boltzmann equation with three-phonon, four-phonon and isotope scattering but none by spins, and wave-like tunnelling between branches, on forces from r²SCAN", "program": "The DFT code, phono3py 4.13 and FourPhonon 1.3, with our own scripts for the force constants", "known_error": "In our tests near 300 K, some in PBEsol, crystals that were too anharmonic for this method or had imaginary modes came out at 0.3 to 4 times the measured value."}, "notes": ["The crystal is taken as perfectly ordered, and any mixing of its elements on one kind of site, as in a solid solution, would usually lower the conductivity, and greatly if their masses differ widely.", "The forces are those of the antiferromagnetic state that was calculated, at 0 K. Heat that the spins carry is left out, and so is their scattering of phonons. That scattering would lower the lattice's part, above all where the spins are disordered. In our test at 300 K, MnF₂, MnO and MnTe, and NiO and Fe₂O₃ with a U, came out at 0.7 to 1.4 times their measured conductivities, but Cr₂O₃ at 3.4 times.", "An element's sites are numbered in the order in which the structure lists them.", "Wavevectors q are in the reciprocal axes of the conventional cell. After ≡ comes the shortest equivalent one.", "The remaining notes are on the crystal's structure and ground state.", "r²SCAN can choose the wrong magnetic order, or give one to a crystal that really has none."], "caution": "Some of these results are doubtful; see the notes after them.", "values": {"conductivity_W_per_m_K": null}, "structure": {"cell": {"a": 7.554, "b": 11.202, "c": 6.528}, "sites": [["Ag", "4c", 0.25, 0.25, 0.25], ["As", "4a", 0, 0, 0], ["F", "4e", 0, 0.25, 0.3576], ["F", "8h", 0, 0.0011, 0.262], ["F", "16j", 0.1646, 0.1112, 0.9983]], "relaxed_in": "r²SCAN", "starting_structure": "a guess, made by putting other elements into another crystal's structure, and relaxing or resizing it with learned potentials"}, "ground_state": {"method": "r²SCAN", "program": "dft", "energy_above_hull_meV_per_atom": 0, "magnetic_order": "antiferromagnetic"}, "notes_on_the_results": {"notes": ["The conductivity isn't settled, since at 600 K the calculated widths of its phonons are on average 53.2% of their frequencies, counting none as over 100%, and we trust this perturbation theory only up to 8%. Without four-phonon scattering, whose calculated rates are unsure once they are so high, the mean width would be 16.2%. The fitted force constants give no imaginary phonon.", "The solution itself came to 1.82 W/(m K), as a mean over directions. That and the figures below may be far off, and count as no values. In our tests, crystals that were too anharmonic mostly came out at 0.4 to 0.9 times their measured conductivities, but CuI at 4 times. The force constants were fitted to the forces in 78 randomly displaced supercells, with Born charges found by perturbation theory with PBEsol+U, on the crystal as relaxed in that, with a U of 5 eV on Ag.", "By direction, the solution came to 1.84 W/(m K) along a, 1.57 along b and 2.05 along c.", "The heat capacity is 2.53 MJ/(m³ K). In displacements as large as classical thermal motion's, the cubic forces are 23% of the harmonic ones. The strongest bonds set that figure, which says little of a loosely held atom. Over all the modes, most of which carry little heat, the phonons' widths are on average 53.2% of their frequencies, and would be 16.2% without four-phonon scattering. Four-phonon collisions make 53% of the scattering of those that carry the heat.", "Half of the heat is carried by phonons below 289 cm⁻¹, and nine tenths below 496, in a spectrum that reaches 769 and whose widest gap runs from 691 to 744. Half is carried by free paths of over 0.35 nm, in modes that hold 3.4% of the heat capacity. Half is carried by phonons that are faster than 2.5 km/s, and half by those that live longer than 0.12 ps. These medians follow whichever modes still carry the heat, so more scattering can raise them.", "By frequency, in steps of 100 cm⁻¹ from zero, the shares of the heat are 11, 15, 30, 13, 23 and 6%, with 3% above 600. By branch, counted from the lowest at each wavevector, the first 6 carry 3, 2, 1, 1, 0 and 0%, and the other 48 together 93%.", "These are the 8 modes with the largest shares of the heat on this mesh of 350 wavevectors, each with its number of equivalent wavevectors, its frequency, speed and lifetime, and their joint share: branch 41 at q = (1/5, 2/5, 3/7), ×8, 460 cm⁻¹, 3.2 km/s, 0.24 ps, 1.2%; branch 41 at q = (1/5, 3/5, 3/7), ×8, 460 cm⁻¹, 3.3 km/s, 0.21 ps, 1.1%; branch 41 at q = (1/5, 2/5, 2/7), ×8, 461 cm⁻¹, 3.2 km/s, 0.20 ps, 1.0%; branch 1 at q = (0, 1/5, 1/7), ×4, 9 cm⁻¹, 1.5 km/s, 1.3 ps, 1.0%; branch 41 at q = (2/5, 2/5, 2/7), ×8, 493 cm⁻¹, 3.5 km/s, 0.14 ps, 0.9%; branch 25 at q = (2/5, 3/5, 1/7), ×8, 257 cm⁻¹, 3.6 km/s, 0.13 ps, 0.9%; branch 41 at q = (1/5, 1/5, 2/7), ×8, 461 cm⁻¹, 3.2 km/s, 0.17 ps, 0.9%; branch 25 at q = (2/5, 2/5, 1/7), ×8, 257 cm⁻¹, 3.6 km/s, 0.13 ps, 0.8%. The modes nearest Γ also stand for the longer waves that the mesh misses, so their shares, and those of the lowest frequencies, depend on the mesh. The four-phonon rates are sampled at random, so the lifetime and share of a mode that is scattered mostly that way can be far off.", "It would be 16% higher without four-phonon scattering, the same with one isotope of each element, and 1% lower by relaxation times, which treat every collision as resisting the flow. Tunnelling between modes gives 95% of it, or 1.7 W/(m K), which is left out of the shares of the heat above. In grains of 100 nm, whose walls scatter every phonon, it is 1.82 W/(m K), or 100% as much. That includes 1.7 W/(m K) of tunnelling, which was calculated again with the walls' scattering added to the modes' widths. Of the heat in those grains, tunnelling aside, half is carried below 289 cm⁻¹ and nine tenths below 496, and the lowest three branches carry 6%. With tunnelling, the conductivity within such a grain is 1.84 W/(m K) along a, 1.57 along b and 2.05 along c. Tunnelling isn't calculated again for the mean values without four-phonon scattering and with one isotope of each element, but is held at 1.7 W/(m K).", "By the fitted force constants, the lowest optical mode at Γ is 25 cm⁻¹, with 48% of its kinetic energy on F (31% on F3 and 17% on F2), 33% on As and 19% on Ag; and the lowest mode of the waves that double the cell, at q = (1/2, 0, 1/2), is 12 cm⁻¹, with 56% of its kinetic energy on F (34% on F3 and 18% on F2), 33% on As and 11% on Ag. Under 40 cm⁻¹ the fit can be off by tens of cm⁻¹, and can hide a weak instability. A mode can be low because its atoms are heavy, so these shares needn't show which atom is held most loosely.", "At 600 K its phonons are strongly damped. Heat then also shifts their frequencies, which is left out, and can change the value by a third or more.", "Its harmonic spectrum, by frozen waves, leaves it unsettled whether any mode is imaginary. The lowest came out at 4i cm⁻¹ at the zone-boundary point q = (0, 0, 1) ≡ (0, 1, 0).", "The remaining notes are on the crystal's structure and ground state.", "Without a U, the gap in r²SCAN of a compound with moments on an open d shell can be several times too narrow."]}, "run_times": {"this_property": ["Drawing of randomly displaced supercells: 2 s on 4 vCPUs (AMD EPYC).", "r²SCAN single point, 82 runs (spin-polarised): from 15 s (54 atoms, 9 k-points) to 1.9 min (90 atoms, 9 k-points) on 16 vCPUs, summing to 45 min.", "PBEsol+U single point, 4 runs (18 atoms, spin-polarised): from 8 s to 11 s (both of those: 16 k-points, light settings) on 4 vCPUs (AMD EPYC), summing to 41 s.", "PBEsol+U single point (18 atoms, 128 k-points, spin-polarised): 13 s on 16 vCPUs (AMD EPYC).", "PBEsol+U search for the lowest filling of the orbitals, 2 runs (18 atoms, spin-polarised, light settings): 9 s (2×2×2 k-mesh) and 11 s (16 k-points) on 4 vCPUs (AMD EPYC).", "PBEsol+U relaxation, 2 runs (18 atoms, spin-polarised): 11 s (45 k-points, 2 steps) and 15 s (32 k-points, 9 steps) on 16 vCPUs (AMD EPYC).", "PBEsol+U single point with band energies, 3 runs (18 atoms, 128 k-points, spin-polarised): from 15 s (bands at 17 k-points) to 23 s (bands at 97 k-points) on 16 vCPUs (AMD EPYC), summing to 58 s.", "PBEsol+U DFPT permittivity and Born charges with their ground state (18 atoms, 48 k-points, further k-points of its own for the field's response, spin-polarised): 96 s on 16 vCPUs (AMD EPYC).", "phono3py and FourPhonon, phonon Boltzmann transport with three-phonon scattering and randomly sampled four-phonon processes, after a fit of force constants to given forces (18 atoms, 350 three-phonon q-points): 2.7 min on 16 vCPUs (AMD EPYC).", "Together these used 14 vCPU-hours."]}}